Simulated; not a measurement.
{"formula": "SmAsSe", "space_group": "P4/nmm", "property": "shifts of the vibrations at Γ with pressure", "method": {"name": "harmonic modes at Γ, from force constants by perturbation theory in r²SCAN, in cells with 2% less and more volume, with the shape and atoms relaxed", "program": "Our DFT code, with our own scripts for the modes and their slopes", "known_error": "In our only test on a metal, Sb, the slope was nearly twice the measured one, while in 14 insulators without moments, half of 62 measured slopes, all under 10 cm⁻¹ per GPa, were met within 0.4."}, "notes": ["A Grüneisen parameter is −d ln ν/d ln V, and a slope is that times the frequency over the bulk modulus, both at zero pressure and 0 K.", "A line whose frequency is imaginary or zero is given no shift.", "In our tests, two codes' Grüneisen parameters differed by up to 0.15 for lines above 170 cm⁻¹, and mostly by up to 0.4 for those from 90 to 150, and none under 90 was compared. For a line near 90 cm⁻¹ that pressure softens fast, they were −5.9 and −4.4.", "A negative frequency is an imaginary one.", "The k-points can move a metal's low modes far: in our tests a denser mesh raised one by half in one metal, and made a large imaginary one real in another.", "Our tests of these vibrations against measurement had no crystal with a partly filled 4f shell in the core.", "The remaining notes are on the crystal's structure and ground state.", "A real form can lie above another if it is made at high pressure or temperature. DFT can also misrank two forms, as r²SCAN puts rutile above anatase, and hcp Co above bcc.", "Sm is calculated as trivalent, with its 4f electrons held in the core, so their moment and levels are left out. Its PAW file is pslibrary's, regenerated with an added f projector that was set by agreement with VASP.", "Sm's empty 4f level may really lie below the conduction band, and narrow the gap."], "caution": "Some of these results are doubtful; see the notes after them.", "structure": {"origin_choice": 2, "cell": {"a": 3.957, "c": 8.933}, "sites": [["Sm", "2c", 0.25, 0.25, 0.278], ["As", "2a", 0.75, 0.25, 0], ["Se", "2c", 0.25, 0.25, 0.625]], "relaxed_in": "r²SCAN", "starting_structure": "a calculated one from the Materials Project"}, "values": {"highest_mode_slope_cm-1_per_GPa": null, "highest_mode_gruneisen_parameter": null, "least_gruneisen_parameter_of_modes_from_50_cm-1": null, "modes": [{"frequency_cm-1": -254, "symmetry": "Eg", "allowed_in": "Raman", "gruneisen_parameter": null, "slope_cm-1_per_GPa": null, "kinetic_energy_and_motion": "As 100%"}, {"frequency_cm-1": 69, "symmetry": "Eg", "allowed_in": "Raman", "gruneisen_parameter": null, "slope_cm-1_per_GPa": null, "kinetic_energy_and_motion": "Sm 77%, Se 23%"}, {"frequency_cm-1": 81, "symmetry": "Eu", "allowed_in": "infrared", "gruneisen_parameter": null, "slope_cm-1_per_GPa": null, "kinetic_energy_and_motion": "As 75%"}, {"frequency_cm-1": 117, "symmetry": "A1g", "allowed_in": "Raman", "gruneisen_parameter": null, "slope_cm-1_per_GPa": null, "kinetic_energy_and_motion": "Sm 88%"}, {"frequency_cm-1": 125, "symmetry": "B1g", "allowed_in": "Raman", "gruneisen_parameter": null, "slope_cm-1_per_GPa": null, "kinetic_energy_and_motion": "As 100%"}, {"frequency_cm-1": 147, "symmetry": "A2u", "allowed_in": "infrared", "gruneisen_parameter": null, "slope_cm-1_per_GPa": null, "kinetic_energy_and_motion": "Se 74%, Sm 19%; stretches Sm–Se"}, {"frequency_cm-1": 153, "symmetry": "A1g", "allowed_in": "Raman", "gruneisen_parameter": null, "slope_cm-1_per_GPa": null, "kinetic_energy_and_motion": "Se 88%"}, {"frequency_cm-1": 158, "symmetry": "A2u", "allowed_in": "infrared", "gruneisen_parameter": null, "slope_cm-1_per_GPa": null, "kinetic_energy_and_motion": "As 68%, Sm 32%"}, {"frequency_cm-1": 166, "symmetry": "Eu", "allowed_in": "infrared", "gruneisen_parameter": null, "slope_cm-1_per_GPa": null, "kinetic_energy_and_motion": "Se 62%, Sm 37%; stretches Sm–Se"}, {"frequency_cm-1": 181, "symmetry": "Eg", "allowed_in": "Raman", "gruneisen_parameter": null, "slope_cm-1_per_GPa": null, "kinetic_energy_and_motion": "Se 77%, Sm 23%; stretches Sm–Se"}], "bulk_modulus_GPa": 82, "percent_change_of_axes_for_1_percent_of_volume": {"a": 0.29, "c": 0.41}}, "ground_state": {"method": "r²SCAN", "program": "our DFT code", "energy_above_hull_meV_per_atom": 35, "magnetic_order_without_4f_moments": "none"}, "notes_on_the_results": {"notes": ["In frozen waves, with the same functional and other k-points, the mode nearest to the one at 254i cm⁻¹ lies at 225i, so that frequency is doubtful.", "If it's really a metal, free electrons largely hide the infrared lines.", "An imaginary frequency means that in r²SCAN the crystal would distort along that vibration. Moving the atoms along the vibration at 254i cm⁻¹ would lower the space group to C2/m or P2_1/m, or further, depending on how its components are combined.", "No shift counts as a value, since the structure is unstable as calculated.", "Its harmonic spectrum, by frozen waves, has a mode of 230i cm⁻¹ at Z, so the crystal may distort at 0 K, and all of this is for the undistorted structure.", "The remaining notes are on the crystal's structure and ground state.", "The crystal lies 35 meV per atom above another structure of this formula, one from the Materials Project in space group Pnma."]}, "run_times": {"this_property": ["Our DFT code, r²SCAN relaxation in a fixed cell, 5 runs (6 atoms, 294 k-points): from 15 s (2 steps) to 40 s (4 steps) on 4 vCPUs (Intel Xeon), summing to 2.4 min.", "Our DFT code, r²SCAN DFPT Γ-point phonons with their ground state, 3 runs (6 atoms, 648 k-points): 2.4 to 3.7 min each on 16 vCPUs (Intel Xeon), summing to 8.5 min.", "Together these used 2.4 vCPU-hours."]}}